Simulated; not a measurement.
{"material": "amorphous Si₆₉Y₂₆Al₅ oxynitride with 40% N", "family": "silicate glasses and oxynitrides", "design": {"base": "Si", "second": "Y", "second_percent": 26, "third": "Al", "third_percent": 5, "fourth": null, "fourth_percent": 0, "nitrogen": 40}, "nominal_atomic_percent": {"Al": 1.97, "N": 24.24, "O": 36.35, "Si": 27.19, "Y": 10.25}, "method": "One cell of this glass, which learned potentials quenched from the melt and DFT then relaxed. One cell's values scatter about the glass's. Springs kept the hot anions from pairing. So fast a quench leaves more disorder than a real glass has, and the composition may really crystallise or unmix. VASP then calculated the cells in r²SCAN+rVV10 at one k-point, without spin. A cell counts as relaxed if no force is over 0.15 eV/Å. A learned potential proposes how the ions follow a strain or a field, and directions in which it slides are pinned. That can leave one cell's modulus a fifth too high. The moduli are Voigt's averages, an upper bound. Neighbours are counted within 1.32 times the cation's usual distance to its three nearest anions, and their means are over the cations. The mean bond length averages each kind of bond's median. The formation energy is from the elements' crystals and molecules, whose runs had their own cutoff and k-meshes, with no correction. The electrons' responses are plain r²SCAN's. The spectrum is of independent electrons on a finer mesh, with the empty bands raised by HSE06's shift. Tauc's line is fitted where α is 30,000 to 200,000 per cm, and no gap is given where it ends well below the cells' lowest transitions. The index is at 633 nm, from ε∞ in a finite field, with that spectrum's dispersion.", "check_against_measurements": {"summary": "Against measurements on dense films and bulk glasses of oxides and oxynitrides, this method's mean error, and its root-mean-square error in a change, were: density 1% low and 5% (45 cases); Young's modulus 18% low and 21% (29 cases); index 1% high and 3% (34 cases); dielectric constant κ 3% low and 37% (76 cases); Tauc gap 13% low and 23% (31 cases, and 1 with no value). Over amorphous materials of all sorts, they were 1% high and 2% for 50 bond lengths, and 1% high and 13% for 53 coordination numbers. No formation energy or thermal conductivity was compared.", "properties": {"density": {"bar": "met", "least_change_taken_as_resolved": "12%"}, "Young's modulus": {"bar": "missed, with an error in a change of 21% (23% among films), against a bar of 11% and 64% for predicting no change", "least_change_taken_as_resolved": "26%"}, "refractive index": {"bar": "missed, with an error in a change of 4.1% among films, against a bar of 3.5% and 19% for predicting no change", "least_change_taken_as_resolved": "7%"}, "dielectric constant κ": {"bar": "missed, with an error in a change of 37% (45% among films), against a bar of 15% and 90% for predicting no change", "least_change_taken_as_resolved": "57%"}, "Tauc gap": {"bar": "missed, with an error in a change of 23%, against a bar of 9% and 39% for predicting no change", "least_change_taken_as_resolved": "26%"}, "mean bond length": {"bar": "missed, with an error in a change of 2.7% among films, against a bar of 2% and 22% for predicting no change", "least_change_taken_as_resolved": "4%"}, "mean coordination number": {"bar": "missed, with an error in a change of 13% (15% among films), against a bar of 10% and 69% for predicting no change", "least_change_taken_as_resolved": "17%"}}}, "atoms_in_the_cell": {"Al": 2, "N": 24, "O": 36, "Si": 27, "Y": 10}, "density_g_per_cm3": 3.551, "youngs_modulus_gpa": 124.85, "mean_coordination": 4.564, "mean_bond_length_angstrom": 1.93, "formation_energy_ev_per_atom": -2.378, "static_dielectric_constant": 10.536, "refractive_index": 1.877, "tauc_gap_ev": 4.924, "bulk_modulus_gpa": 105.28, "shear_modulus_gpa": 47.932, "electronic_dielectric_constant": 3.433, "hse06_gap_between_levels_at_gamma_ev": 4.324, "failures": [], "structure_from_the_learned_potential": {"cubic_cell_side_angstrom": 10.708, "positions_angstrom": {"Al": [[8.222, 2.116, 8.105], [6.723, 9.0, 9.525]], "N": [[5.927, 2.525, 2.481], [3.507, 7.973, 8.55], [6.705, 3.356, 5.549], [10.582, 1.058, 4.155], [10.386, 7.085, 6.207], [5.735, 6.642, 7.793], [4.809, 4.421, 9.856], [8.789, 2.667, 2.507], [4.855, 9.827, 3.632], [6.999, 8.563, 2.241], [7.178, 3.668, 8.293], [1.042, 5.788, 2.003], [0.394, 9.017, 7.978], [2.45, 1.295, 6.035], [8.527, 6.56, 8.897], [5.425, 7.186, 4.025], [1.776, 6.429, 10.33], [7.366, 0.78, 7.142], [7.925, 5.786, 6.335], [2.997, 3.02, 8.221], [2.759, 10.705, 8.539], [3.906, 2.054, 0.28], [9.38, 2.109, 9.482], [10.243, 4.507, 0.153]], "O": [[9.761, 5.344, 4.279], [3.384, 1.812, 3.72], [3.349, 5.796, 7.004], [7.468, 8.698, 7.909], [3.591, 5.26, 3.55], [9.123, 9.617, 6.187], [5.339, 9.922, 9.202], [9.593, 9.498, 1.865], [2.601, 7.638, 3.956], [2.199, 0.073, 2.017], [7.156, 5.651, 2.805], [2.182, 3.83, 0.108], [1.283, 8.516, 1.474], [4.028, 3.551, 5.704], [7.513, 0.3, 2.374], [0.265, 1.759, 1.496], [4.225, 8.371, 6.045], [0.58, 9.322, 5.038], [5.122, 1.178, 5.678], [9.015, 3.065, 6.7], [0.668, 3.463, 3.402], [7.3, 4.923, 0.066], [5.457, 0.128, 1.131], [6.43, 7.441, 10.396], [6.673, 9.285, 5.543], [1.593, 4.21, 6.034], [3.228, 9.36, 0.01], [7.562, 1.151, 4.526], [0.754, 1.172, 7.959], [8.314, 7.503, 4.268], [8.729, 7.075, 0.867], [8.044, 9.572, 10.567], [0.764, 10.407, 10.35], [0.097, 4.367, 8.297], [3.579, 7.038, 1.627], [6.566, 2.346, 10.552]], "Si": [[7.359, 6.761, 7.676], [1.101, 5.049, 0.423], [3.839, 6.854, 3.29], [9.125, 6.421, 5.301], [5.278, 8.751, 4.861], [3.008, 4.204, 6.843], [2.453, 1.428, 7.711], [10.604, 8.762, 6.398], [10.091, 3.596, 9.485], [1.888, 7.057, 1.234], [3.765, 1.971, 5.263], [10.391, 2.217, 2.974], [4.265, 7.223, 7.27], [3.548, 3.304, 9.909], [6.661, 1.674, 5.804], [6.023, 10.027, 2.42], [6.415, 3.843, 9.792], [1.884, 9.842, 0.762], [7.759, 6.43, 10.355], [7.393, 1.86, 3.005], [8.385, 8.679, 1.213], [7.671, 4.106, 6.702], [7.604, 9.857, 6.76], [1.05, 10.366, 8.685], [6.978, 7.187, 3.29], [3.782, 9.51, 9.153], [5.427, 1.785, 0.947]], "Y": [[9.227, 4.929, 2.143], [1.312, 5.611, 4.284], [2.373, 2.292, 1.896], [5.592, 4.338, 3.9], [4.284, 6.572, 10.096], [2.375, 10.206, 4.146], [0.127, 6.616, 8.51], [0.287, 2.41, 5.9], [9.257, 10.083, 3.983], [9.249, 0.842, 0.562]]}}, "structure_relaxed_by_dft": {"cubic_cell_side_angstrom": 10.692, "positions_angstrom": {"Al": [[8.204, 2.127, 8.083], [6.709, 8.994, 9.517]], "N": [[5.986, 2.452, 2.346], [3.549, 8.029, 8.575], [6.739, 3.315, 5.417], [10.551, 1.015, 4.134], [10.36, 7.05, 6.197], [5.684, 6.587, 7.721], [4.755, 4.406, 9.824], [8.813, 2.616, 2.458], [4.856, 9.838, 3.616], [6.965, 8.501, 2.211], [7.116, 3.653, 8.209], [0.997, 5.836, 2.04], [0.383, 8.968, 8.015], [2.475, 1.334, 5.962], [8.482, 6.522, 8.856], [5.399, 7.201, 4.033], [1.729, 6.494, 10.357], [7.384, 0.778, 7.1], [7.879, 5.771, 6.295], [2.884, 3.016, 8.262], [2.761, 0.018, 8.511], [3.862, 2.029, 0.286], [9.357, 2.104, 9.471], [10.226, 4.501, 0.168]], "O": [[9.73, 5.286, 4.284], [3.667, 2.41, 3.76], [3.202, 5.862, 7.127], [7.423, 8.665, 7.893], [3.547, 5.269, 3.562], [9.108, 9.564, 6.197], [5.377, 9.994, 9.162], [9.602, 9.391, 1.881], [2.6, 7.644, 3.983], [2.321, 0.165, 2.094], [7.072, 5.595, 2.79], [2.196, 3.893, 0.19], [1.388, 8.608, 1.586], [4.115, 3.62, 5.95], [7.538, 0.239, 2.307], [0.343, 1.748, 1.486], [4.202, 8.405, 6.039], [0.593, 9.29, 5.085], [5.122, 1.188, 5.683], [8.995, 3.068, 6.672], [0.678, 3.428, 3.435], [7.252, 4.875, 0.018], [5.468, 0.068, 1.069], [6.387, 7.416, 10.34], [6.683, 9.263, 5.517], [1.607, 4.199, 6.023], [3.28, 9.418, 0.034], [7.544, 1.074, 4.459], [0.725, 1.107, 7.876], [8.306, 7.457, 4.219], [8.681, 7.009, 0.849], [8.062, 9.515, 10.54], [0.82, 10.416, 10.369], [0.115, 4.349, 8.295], [3.568, 7.042, 1.652], [6.493, 2.295, 10.402]], "Si": [[7.308, 6.722, 7.636], [1.076, 5.095, 0.464], [3.84, 6.849, 3.312], [9.096, 6.387, 5.285], [5.272, 8.761, 4.852], [2.96, 4.244, 6.94], [2.419, 1.428, 7.661], [10.575, 8.724, 6.427], [10.089, 3.579, 9.488], [1.864, 7.103, 1.285], [3.819, 2.099, 5.326], [10.401, 2.177, 2.952], [4.228, 7.245, 7.275], [3.495, 3.289, 9.918], [6.683, 1.645, 5.747], [6.021, 9.985, 2.384], [6.35, 3.817, 9.705], [1.972, 9.925, 0.821], [7.709, 6.387, 10.312], [7.415, 1.803, 2.932], [8.373, 8.619, 1.207], [7.623, 4.087, 6.623], [7.586, 9.831, 6.754], [1.067, 10.331, 8.68], [6.936, 7.134, 3.28], [3.823, 9.566, 9.157], [5.416, 1.723, 0.862]], "Y": [[9.152, 4.893, 2.151], [1.292, 5.599, 4.312], [2.43, 2.391, 1.985], [5.451, 4.145, 3.79], [4.228, 6.564, 10.095], [2.385, 10.003, 4.152], [0.101, 6.585, 8.514], [0.269, 2.418, 5.838], [9.217, 10.014, 3.976], [9.327, 0.791, 0.545]]}}, "run_times": ["melt and quench on the learned potential PET-MAD-S 1.6 (with VASP's single points, to correct its pressure), 6 runs (99 to 104 atoms): 3,087 to 15,024 s each on 4 vCPUs (AMD EPYC, Intel Xeon).", "r²SCAN+rVV10 relaxation in VASP, 6 runs (99 to 104 atoms): 225 to 2,079 s each on 16 vCPUs (AMD EPYC, Intel Xeon).", "r²SCAN response to a field in VASP, 4 runs (99 atoms): 651 to 1,772 s each on 16 vCPUs (AMD EPYC).", "r²SCAN+rVV10 force constants in VASP, 4 runs (99 atoms): 480 to 721 s each on 16 vCPUs (AMD EPYC).", "r²SCAN+rVV10 elastic constants in VASP, 6 runs (99 to 104 atoms): 712 to 1,009 s each on 16 vCPUs (AMD EPYC).", "HSE06 levels in VASP, 4 runs (99 atoms): 113 to 203 s each on 16 vCPUs (AMD EPYC, Intel Xeon).", "r²SCAN optical spectrum in VASP, 4 runs (99 atoms): 406 to 826 s each on 16 vCPUs (AMD EPYC, Intel Xeon)."]}